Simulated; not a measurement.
{"formula": "Ba3MgNb2O9", "space_group": "P-3m1", "property": "point defect", "of": {"defect": "Ba on Mg's site"}, "method": {"name": "HSE06 supercell at one k-point, with the atoms held where r²SCAN left them after a search in PBEsol, and corrected for its size", "program": "VASP 6.6.1, with our DFT code for the band gap and the permittivities, and pydefect 0.10.1 for the correction", "known_error": "This sort of defect wasn't checked systematically, but donors' levels deeper than 0.1 eV were 0.3 eV from measured ones on average, and anion vacancies' 0.5 eV."}, "notes": ["Charges from +2 to −2 were calculated, in a supercell of 90 atoms whose images lie 10.0 Å apart. There, at one mean-value k-point, away from Γ, VASP relaxed 14 defect structures with PBEsol, and then, with r²SCAN, the best at each charge that the defect held. A relaxation stops, often at its first step in the second functional, once it is predicted to gain under 4 meV more in the first or 8 meV in the second, and that gain is counted. One that runs out of steps may have up to 50 meV left. The size correction (after Kumagai and Oba) uses a static permittivity of 27 to 45 by axis.", "An electron that might trap itself beside it wasn't sought. This Ba has no valence electron left to give once the defect's charge is 0, so at +2 the further holes are on the host's atoms, some of which may have formed a new bond. Only the nearest neighbours are listed, so longer bonds may be left out.", "In such a compound of Nb, HSE06's gap may be too wide as well as too narrow, and the levels' depths err with it.", "The remaining notes are on the crystal's structure and ground state.", "In a wide-gap oxide of Ti, V, Nb, Ta, Mo or W, the gap in r²SCAN is typically 0 to 15% below the measured edge of absorption, by our tests."], "caution": "Some of these results are doubtful; see the notes after them.", "values": {"host_band_gap_eV": 4.27, "stable_charges": [2, 0], "transition_levels": [{"charges": "+2/0", "above_valence_band_eV": 1.44, "below_conduction_band_eV": 2.84}]}, "structure": {"cell": {"a": 5.785, "c": 7.1}, "sites": [["Ba", "1a", 0, 0, 0], ["Ba", "2d", "1/3", "2/3", 0.3331], ["Mg", "1b", 0, 0, 0.5], ["Nb", "2d", "1/3", "2/3", 0.8212], ["O", "3e", 0.5, 0, 0], ["O", "6i", 0.1718, 0.8282, 0.6745]], "relaxed_in": "r²SCAN", "starting_structure": "a measured one from the Crystallography Open Database"}, "ground_state": {"method": "r²SCAN", "program": "our DFT code", "energy_above_hull_meV_per_atom": 0, "magnetic_order": "none"}, "notes_on_the_results": {"notes": ["VASP then ran HSE06 on four of the defect's structures and on the perfect cell, with the atoms held. Those are the states that were stable in r²SCAN or might become so, and the hybrid hasn't tested any other charge. The valence-band top is the perfect cell's highest level, moved by r²SCAN's step from its k-point to the true top, and the gap of 4.3 eV is HSE06's by our DFT code.", "As the Fermi level rises through the gap, the defect's charge goes from +2 to 0. (+2/0) lies 1.44 eV above the valence-band top and 2.84 eV below the conduction-band bottom. It takes more than one electron at once (negative U), and there the charge +1 lies 0.32 eV higher. No negative state was found to be stable in the gap.", "Counting from the valence-band top, the study from r²SCAN's energies, in the same gap, has (+2/0) at 1.44 eV.", "At a charge of 0, it has 6 O at 2.33 to 2.52 Å, where Mg had 6 O at 2.12 Å, and lies 0.4 Å off the site, and 2 O atoms have moved 0.6 to 0.7 Å away from the defect's site. At a charge of +2, it has 6 O at 2.39 to 2.80 Å, where Mg had 6 O at 2.12 Å, and lies 0.7 Å off the site, and one O atom has moved 1.5 Å away from the defect's site.", "At a charge of +2, HSE06 leaves a force of 1.1 eV/Å, net of any in the perfect cell, on an atom, so that state might gain up to some tenths of an eV by relaxing."]}, "run_times": {"this_property": ["Our DFT code, r²SCAN single point (15 atoms, 4×4×4 k-mesh): 8 s on 4 vCPUs (AMD EPYC).", "Our DFT code, HSE06 single point with band energies (15 atoms, 36 k-points, bands at 2 k-points): 39 s on 16 vCPUs (AMD EPYC).", "Our DFT code, r²SCAN single point with band energies (15 atoms, 100 k-points, bands at 4 k-points): 9 s on 4 vCPUs (AMD EPYC).", "Our DFT code, r²SCAN DFPT Γ-point phonons, permittivity and Born charges with their ground state (15 atoms, 4×4×4 k-mesh, further k-points of its own for the field's response): 44 s on 16 vCPUs (Intel Xeon).", "pydefect, finite-size charge corrections, 24 runs: 2 to 5 s each on 4 vCPUs, summing to 61 s.", "Its runs, timed or not, include those on the perfect crystal, and the semilocal search for the defect's structures."]}}